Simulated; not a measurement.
{"formula": "Zr5Ge4", "space_group": "P6_3/mcm", "property": "plasma frequency and Fermi velocity", "method": {"name": "r²SCAN", "program": "The DFT code and BoltzTraP2 26.3.1", "known_error": "In our tests on 28 metals, its plasma frequencies missed the measured ones by 13% in the median and were mostly too high, most of all in the magnets Fe and FeSn, at 1.7 and 2.6 times the measured."}, "notes": ["BoltzTraP2 interpolated the bands from 2400 irreducible k-points. The sums over the Fermi surface are at 300 K, without spin–orbit coupling. The plasma frequency is Drude's, unscreened. All electrons are taken to have one mean free path λ, which isn't calculated. Correlations that make electrons heavier are left out."], "values": {"plasma_frequency_eV": 3.01, "rms_fermi_velocity_1e5_m_per_s": 3.92, "resistivity_times_mean_free_path_1e-16_ohm_m2": 22.6, "lowest_plasma_frequency_eV": 2.42, "highest_plasma_frequency_eV": 3.94, "resistivity_times_mean_free_path_along_best_axis_1e-16_ohm_m2": 14.7, "resistivity_times_mean_free_path_along_worst_axis_1e-16_ohm_m2": 31.0}, "structure": {"cell": {"a": 8.328, "c": 5.718}, "sites": [["Zr", "4d", "1/3", "2/3", 0], ["Zr", "6g", 0.2717, 0, 0.25], ["Ge", "2b", 0, 0, 0], ["Ge", "6g", 0.6089, 0, 0.25]], "relaxed_in": "r²SCAN", "starting_structure": "a calculated one from the Open Quantum Materials Database"}, "ground_state": {"method": "r²SCAN", "program": "dft", "energy_above_hull_meV_per_atom": 36, "magnetic_order": "none"}, "notes_on_the_results": {"notes": ["The plasma frequency is 2.42 eV in the ab plane and 3.94 along c, with a root mean square of 3.01. On their own k-mesh, these sums have 0.43 states per eV and atom at the Fermi level.", "The resistivity times λ is 31.0 × 10⁻¹⁶ Ω m² in the ab plane and 14.7 along c, with a harmonic mean of 22.6.", "The remaining notes are on the crystal's structure and ground state.", "The crystal lies 36 meV per atom above another structure of this formula, one from the Materials Project in space group P4_12_12."]}, "run_times": {"this_property": ["r²SCAN single point with band energies, 12 runs (18 atoms, 175 k-points): from 17 s (bands at 70 k-points) to 2.9 min (bands at 1,200 k-points) on 16 vCPUs, summing to 11 min.", "BoltzTraP2, band interpolation and Boltzmann transport, 6 runs (18 atoms, 9 bands): from 2 s (35 irreducible k-points) to 47 s (2,400 irreducible k-points) on 4 vCPUs (AMD EPYC), summing to 65 s.", "Together these used 3.0 vCPU-hours."]}}